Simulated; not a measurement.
{"formula": "Cu3TeS3F", "space_group": "R3m", "property": "spin–orbit splittings at the band edges", "method": {"name": "r²SCAN with spin–orbit coupling", "program": "dft", "known_error": "In our tests on 11 semiconductors with no atom heavier than tellurium, r²SCAN's split-off energies were typically 5% under the measured ones (in Carrier and Wei, arXiv:cond-mat/0403409), while its gaps are usually too narrow, and its spin splittings have had only one test against measurement (Sakano et al., arXiv:1205.3005)."}, "notes": ["The bands, and so the gap, were made self-consistent with spin–orbit coupling, with no atom moved.", "Coordinates of k are in the reciprocal axes of the conventional cell.", "The remaining notes are on the crystal's structure and ground state.", "r²SCAN puts Cu's and Ag's filled d levels too high, so such a compound's gap is typically 0.6 to 1.1 eV too narrow, and can close."], "caution": "Some of these results are doubtful; see the notes after them.", "structure": {"cell": {"a": 7.176, "c": 9.945}, "sites": [["Cu", "9b", 0.1592, 0.8408, 0], ["Te", "3a", 0, 0, 0.6603], ["S", "9b", 0.1719, 0.8281, 0.7723], ["F", "3a", 0, 0, 0.3532]], "relaxed_in": "r²SCAN", "starting_structure": "a calculated one from the Open Quantum Materials Database"}, "values": {"r²SCAN_gap_without_the_coupling_eV": 0.59, "r²SCAN_gap_with_the_coupling_eV": 0.57, "valence_top_at": "zone-boundary point k = (0, 0, 1.5)", "conduction_bottom_at": "near k = (0.49, 0.01, 0.48)", "valence_spin_splitting_meV": 0, "valence_spin_splitting_coefficient_α_eV_Å": 0.11, "conduction_spin_splitting_meV": 4, "conduction_spin_splitting_coefficient_α_eV_Å": 0.34}, "ground_state": {"method": "r²SCAN", "program": "dft", "energy_above_hull_meV_per_atom": 91, "magnetic_order": "none"}, "notes_on_the_results": {"notes": ["r²SCAN's gap with the coupling, 0.57 eV, is well under HSE06's with spin–orbit coupling, 1.36, which can make the spin splittings many times too large.", "Without the coupling, neither edge is a threefold level that lies clear of the other bands, so no split-off energy is given.", "Spins at the valence edge: the band's two branches lie within 1 meV of each other. Near the zone-boundary point k = (0, 0, 1.5) they part by 2αk, with a linear coefficient α of 0.11 eV Å across [0 0 1] and next to nothing along it. The spins circle round the point at right angles to k, in Rashba's pattern. Their component along any one axis makes up at most 50% of their squared length, with each direction of k weighted by its splitting squared. Rashba's pattern makes up 100% of the spins' squared length, with the same weights.", "Spins at the conduction edge: the band's two branches lie 4.3 meV apart. The edge lies 0.018 Å⁻¹ from the zone-boundary point k = (0.5, 0, 0.5), where time reversal makes them meet, and 1.2 meV lower than the band there. Near that point they part by 2αk, with a linear coefficient α of 0.34 eV Å along [0 1 0], 0.20 roughly along [3 1 −1], and next to nothing at right angles to both. The edge's offset is partly in a direction with less splitting, and parts the levels only as 0.006 Å⁻¹ would at the largest α. The spins turn the opposite way to k as k goes round the point, in Dresselhaus's pattern. Their component along any one axis makes up at most 74% of their squared length, with each direction of k weighted by its splitting squared. The points that are equivalent to it, or nearly, have other axes, and over them all the share is 56%. Rashba's pattern makes up 13% of the spins' squared length, with the same weights."]}, "run_times": {"this_property": ["r²SCAN+SOC single point with band energies (8 atoms, 108 k-points, with a search for the band edges over many further k-points): 16 s on 16 vCPUs (AMD EPYC)."]}}